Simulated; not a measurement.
{"formula": "CuAl2S4", "space_group": "Fd-3m", "property": "magnetic ground state among collinear orders", "method": {"name": "r²SCAN", "program": "dft", "known_error": "On metals with no moment on V to Ni or in an f shell in our tests, it told rightly whether a magnet has a net moment or is an antiferromagnet in 4 of 7, gave moments to 7 of 18 that have no magnetic order, and made weak magnets' moments several times too large. Its competing phases and elements may have used any of our builds. Put on one zero, their energies agreed within 0.13 meV per atom in nine of ten, but about one magnetic run in fifty ended in another state."}, "notes": ["The moments are spins alone, and a site's is that within a sphere whose radius is about 0.4 of its atom's shortest bond."], "caution": "Some of these results are doubtful; see the notes after them.", "values": {"magnetic_order": "antiferromagnetic", "kind_of_order_is_decided_in_this_method": false, "net_moment_μB_per_formula_unit": 0.0, "site_moments_μB": {"Cu": [0.15, -0.15], "S": [0.03, -0.03]}, "list_of_orders": [{"order": "parallel spins", "energy_meV_per_magnetic_atom": -1.7}, {"order": "the ground state's order (spins opposed in all of the Cu–Cu pairs at 4.29 Å)", "energy_meV_per_magnetic_atom": -1.4}, {"order": "no moments", "energy_meV_per_magnetic_atom": 0}]}, "structure": {"origin_choice": 2, "cell": {"a": 9.901}, "sites": [["Cu", "8a", 0.125, 0.125, 0.125], ["Al", "16d", 0.5, 0.5, 0.5], ["S", "32e", 0.2573, 0.2573, 0.2573]], "relaxed_in": "r²SCAN", "starting_structure": "a calculated one from the Open Quantum Materials Database"}, "ground_state": {"method": "r²SCAN", "program": "dft", "energy_above_hull_meV_per_atom": 47}, "notes_on_the_results": {"notes": ["By their coarse meshes of k-points, the list's energies can be several meV off.", "The magnetic order is undecided, since the lowest states are too close to rank with confidence. The values are for one of them. Spins are opposed in all of the Cu–Cu pairs at 4.29 Å. The spins form alternating (100) layers, 2.5 Å apart. Only some starts reach its moments, and DFT often gives such a metal moments that the real one lacks, so this one's may not be real.", "This is the lowest state found from seven collinear starts. The list's distances and energies, per Cu, are from rougher runs with fewer k-points, on the structure relaxed from parallel spins. With the full k-points, and relaxed only where that promised a gain, this state lies 1.5 meV per Cu below the state without moments. Relaxing this order promised next to no gain, so its structure is the one to which the parallel start relaxed."]}}